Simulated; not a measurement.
{"formula": "Li2MgIr", "space_group": "P-43m", "property": "plasma frequency and Fermi velocity", "method": {"name": "r²SCAN", "program": "The DFT code and BoltzTraP2 26.3.1", "known_error": "In our tests on 28 metals, its plasma frequencies missed the measured ones by 13% in the median and were mostly too high, most of all in the magnets Fe and FeSn, at 1.7 and 2.6 times the measured."}, "notes": ["BoltzTraP2 interpolated the bands from 110 irreducible k-points. The sums over the Fermi surface are at 300 K, without spin–orbit coupling. The plasma frequency is Drude's, unscreened. All electrons are taken to have one mean free path λ, which isn't calculated. Correlations that make electrons heavier are left out."], "values": {"plasma_frequency_eV": 5.32, "rms_fermi_velocity_1e5_m_per_s": 7.06, "resistivity_times_mean_free_path_1e-16_ohm_m2": 13.0}, "structure": {"cell": {"a": 6.151}, "sites": [["Li", "1a", 0, 0, 0], ["Li", "3d", 0.5, 0, 0], ["Li", "4e", 0.2308, 0.2308, 0.2308], ["Mg", "1b", 0.5, 0.5, 0.5], ["Mg", "3c", 0, 0.5, 0.5], ["Ir", "4e", 0.7526, 0.7526, 0.7526]], "relaxed_in": "r²SCAN", "starting_structure": "a calculated one from the Materials Project"}, "ground_state": {"method": "r²SCAN", "program": "dft", "energy_above_hull_meV_per_atom": 122, "magnetic_order": "none"}, "notes_on_the_results": {"notes": ["On their own k-mesh, these sums have 0.32 states per eV and atom at the Fermi level."]}, "run_times": {"this_property": ["r²SCAN single point with band energies (16 atoms, 256 k-points, bands at 28 k-points): 21 s on 4 vCPUs (AMD EPYC).", "r²SCAN single point with band energies, 4 runs (16 atoms, 256 k-points): from 11 s (bands at 56 k-points) to 28 s (bands at 320 k-points) on 16 vCPUs (AMD EPYC), summing to 77 s.", "BoltzTraP2, band interpolation and Boltzmann transport, 3 runs (16 atoms, 4 bands): from 10 s (28 irreducible k-points) to 11 s (56 irreducible k-points) on 4 vCPUs (Intel Xeon), summing to 31 s.", "Together these used 24 vCPU-minutes."]}}